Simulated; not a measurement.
{"formula": "SrMg2Cu", "space_group": "Cmcm", "property": "optical response and colour of a metal", "method": {"name": "r²SCAN", "program": "dft", "known_error": "In our tests on 21 metals, its reflectance near 633 nm missed the measured one by 4 percentage points in the median, but by 19 to 28 in copper, TiN and AuAl₂, and in an earlier test by 38 in VN."}, "notes": ["The spectrum is that of independent particles, without local fields or spin–orbit coupling. The free electrons' damping isn't calculated, but taken as 0.1 eV. The transitions between bands are smeared by 0.1 eV, and their lifetimes, which would smooth peaks and dips, are left out.", "A reflectance is a flat surface's at normal incidence, and the colour is that of its mirror reflection in daylight. They and ε are means over polarisations. The film is free-standing and has that mean ε, and the sunlight is AM1.5G. The sphere is far smaller than the wavelength, and a value for a range is a mean over photon energy. The dip is the lowest clear local minimum from 390 to 750 nm, and its place is only rough.", "r²SCAN puts the filled d bands of Cu too high, so any transitions from them begin too low, in a true metal by some tenths of an eV.", "The lowest plasmon is taken as the first energy at which ε₁ rises through zero with an ε₂ under 2, or under 5 if that zero is sharp. The strongest peak of energy loss can lie far higher. Over 8 eV ε₁ often grazes zero, so the plasmon can be many eV wide, and another zero could have counted. Its energy hasn't been tested against measurement."], "structure": {"cell": {"a": 4.388, "b": 11.138, "c": 8.258}, "sites": [["Sr", "4c", 0, 0.0506, 0.25], ["Mg", "8f", 0, 0.3345, 0.0598], ["Cu", "4c", 0, 0.7698, 0.25]], "relaxed_in": "r²SCAN", "starting_structure": "a calculated one from the Alexandria database"}, "values": {"unscreened_plasma_energy_of_free_electrons_eV": 4.52, "least_unscreened_plasma_energy_over_polarisations_eV": 3.6, "polarisation_of_plasmon_and_onset": "along a", "lowest_plasmon_eV": 10.15, "interband_onset_eV": null, "reflectance_percent": {"450 nm": 73, "550 nm": 64, "633 nm": 54, "650 nm": 54}, "permittivity_at_633_nm": {"ε1": -2.8, "ε2": 14}, "dip_in_reflectance": {"wavelength_nm": 650, "reflectance_percent": 54}, "interband_ε2": {"0.5 eV": 85, "0.75 eV": 40, "1 eV": 35, "1.25 eV": 19, "1.5 eV": 11, "2 eV": 15, "3 eV": 5.0, "5 eV": 2.4}, "plasmonic_quality_−ε1/ε2_at_633_nm": 0.2, "colour_CIELAB": {"L*": 84, "a*": -5, "b*": -8, "C*": 9}, "sunlight_absorbed_by_an_opaque_piece_percent": 29, "daylight_through_a_10_nm_film_percent": 25, "width_of_hyperbolic_range_eV": 0.0, "absorption_of_a_small_sphere_in_water_um2_per_um3": {"400 to 700 nm": 19, "700 to 1350 nm": 6.1}, "mean_interband_ε2_from_800_to_2500_nm": 33}, "ground_state": {"method": "r²SCAN", "program": "dft", "energy_above_hull_meV_per_atom": 25, "magnetic_order": "none"}, "notes_on_the_results": {"notes": ["The free electrons' plasma energy is 4.52 eV (5.0 along a, 3.6 along b and 4.8 along c). The plasmon is given for light polarised along a, where the crystal conducts best. With the transitions between bands, the lowest plasmon lies at 10.15 eV, where that polarisation's ε₁ rises through zero and ε₂, with the free electrons' part, is 0.51.", "Up to 8 eV, the mean ε₂ of the transitions between bands has a local peak of 18 at 2.2 eV. For light polarised along a, the ε₂ of the transitions between bands is already over 1 at 0.3 eV, the lowest energy that is looked at, so no onset is given. A clear window, in which it stays under 1 just above the plasmon, is looked for only where the plasmon lies under 5 eV.", "At 633 nm, by axis, ε is −7.8 + 13i along a, −3.0 + 13i along b and 2.4 + 17i along c. Depending on the polarisation, it reflects 62% along a, 52% along b and 48% along c, a contrast of 13 points by the unrounded values.", "Between 0.5 and 5 eV, a small sphere of it in water absorbs with its most prominent peak at 4.28 eV, where its cross-section for each volume is 189 μm² per μm³ and ε is −2.8 + 1.9i for the polarisation that absorbs most. The sphere's plasmon needs ε₁ near −3.5 and a small ε₂.", "From 1.87 eV to 2.03 eV, ε₁ is negative for one polarisation and positive for another. But to count as hyperbolic it has to be larger in size than ε₂ in both, and no such range is 0.05 eV wide. Within that stretch it comes nearest at 1.96 eV, where ε is −7.7 + 13i along a, −3.0 + 13i along b and 2.4 + 17i along c."]}, "run_times": {"this_property": ["r²SCAN single point with independent-particle optics (8 atoms, 288 k-points, 67 empty bands): 19 min on 4 vCPUs (AMD EPYC)."]}}